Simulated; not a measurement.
{"property": "hyperfine couplings of a paramagnetic defect, as ESR and ENDOR would see them", "host": "α-quartz SiO₂", "formula": "SiO2", "defect": "Hf on a site of Si next to Sn on a site of Si", "symbol": "Hf_Si–Sn_Si", "charge": -1, "spin_S": "1/2", "method": "Every coupling is calculated by DFT, and not measured, in the plane-wave PAW program VASP 6.6.1 (a patched build), with the tensors as in Szász, Hornos, Marsman and Gali (Phys. Rev. B 88, 075202). Each is under its method's name: the screened hybrid HSE06; DD-PBE0, an unscreened hybrid with a share of 1/ε∞ = 0.417 of exact exchange (with ε∞ from r²SCAN in our DFT code); the meta-GGA r²SCAN; or the GGA PBEsol. With less exact exchange a trapped carrier tends to spread further. The cell has 144 sites, on r²SCAN's lattice from our DFT code, with the Γ point alone, a cutoff of 400 eV and the PAW files Hf_sv, O, Si_GW and Sn_d_GW. The starting structure and the spin came from an earlier search over sites, shapes and spins, in r²SCAN and HSE06 in our DFT code. HSE06 relaxed it at that spin, aiming at forces under 0.05 eV/Å. Each method was then made self-consistent at that one structure and spin, from HSE06's orbitals. The contact term includes VASP's perturbative term for the core's polarisation at O, which VASP finds with a GGA's potential in every method. It leaves out the frozen core's polarisation at Hf, Si and Sn. No quadrupole coupling is given for Hf, as the field gradient there depends too much on the PAW file or on spin–orbit coupling. The calculation is scalar-relativistic, with no spin–orbit coupling, and so has no g shift and no orbital term. It has no vibrations either. Nuclear spins, moments and abundances are from EasySpin's table, after Stone (IAEA INDC(NDS)-0658 and 0650).", "lab_check": "For nuclei other than transition-metal guests' own, the method passed its check against 73 measured couplings of 45 centres: HSE06's median error in a coupling's size was 7%, with 65 within 30%. DD-PBE0's was 7%, r²SCAN's 10% and PBEsol's 19%. HSE06's median error in 16 measured quadrupole couplings' sizes was 8%, and 58 of 71 centres had the point group of their source's model. Signs weren't checked, and many of the measured values were read from abstracts or from others' tables. Another 8 measured centres have no finished calculation.", "known_error": "In tests in HSE06 on a few centres, the largest coupling of the atom with the most spin changed by up to 7% in a cell twice as large (5 centres, in SiC, AlN, Si₃N₄ and HfO₂), by up to 3% with a higher cutoff and finer grids (9 centres), and by under 1% when relaxed further (10). In the first two of those tests, weaker couplings changed by up to 11% and 6%. All of those were at the Γ point. For five more centres in smaller cells of InGaZnO₄, In₂O₃ and ZnO, three of them at a mean-value point, the higher cutoff and finer grids changed none by over 4%. In narrower gaps the spin reaches further, and the errors are larger: for Se⁺ in Si, in PBEsol, 512 sites on a mesh changed the nearest Si's coupling by about 20%, and a weaker one by over a factor of two. Each PAW file was tested on a few small radicals or free ions, against all-electron X2C in PySCF in the same functional, with the coupling's operator by our own code. Each isotope below has VASP's error in a for the worst test with s-like spin, and for the worst with pure p or d spin, whose a comes from polarisation alone, where there was such a test. Those errors are percentages of the all-electron HSE06 value, and a positive one lies on the side away from zero. With p or d spin, much of r²SCAN's and PBEsol's difference from HSE06 in a is this error in the core's treatment, so b and the atoms' spins compare the functionals more fairly. The field gradients weren't tested in that way. Quadrupole couplings of B, Zn, Ga, Ge and In may be somewhat off. Searching 61 defects again, with three times the random moves, found a lower state at 7 of their 183 stable charges (4%).", "definitions": "Couplings are for H = S·A·I, with the state's whole spin S, and include the sign of the isotope's magnetic moment. The isotropic part a is the contact term. The axial part b is half of the dipolar principal value of largest size, so an axial tensor has a + 2b along its axis and a − b across it. At g = 2, 28.0 MHz splits a line by 1 mT. Vzz is the electric field gradient's principal value of largest size, and η is |Vxx − Vyy|/|Vzz|. In the methods other than HSE06, b and Vzz are from the principal values whose axes lie nearest to HSE06's. An atom's spin is the net spin, in electrons, of all the space that is nearer to it than to any other atom, so a vacancy's is shared among its neighbours. The parts by angular momentum are those within its PAW sphere, which misses much of a diffuse orbital and can take in some of a neighbour's. Places are in Å from the defect's middle. They and the axes are in the Cartesian frame of the primitive cell below. A small v is a vacancy.", "notes": ["The search met a lower state, at this charge or another, in which the host had rearranged further or another defect had formed. That state wasn't taken as a start."], "structure_in_HSE06": {"in_words": "One Hf lies 0.31 Å from a 4-fold site of Si, with 4 O at 1.87 to 1.94 Å. One Sn lies 0.65 Å from a 4-fold site of Si, with 4 O at 1.99 to 2.06 Å. Those two atoms are 3.49 Å apart.", "atoms_as_element_x_y_z_spin": ["Hf 0.97 -1.06 0.98 0.00", "Sn -0.97 1.06 -0.98 0.46", "O 0.35 0.61 0.43 0.01", "O 2.75 -0.88 1.73 0.00", "O -0.11 -1.81 2.40 0.00", "O 1.01 -2.47 -0.36 0.00", "O -1.59 -0.82 -1.14 0.06", "O -2.16 1.82 0.46 0.16", "O 0.61 1.14 -2.30 0.17", "O -2.49 2.90 2.73 0.01"]}, "spin_on_all_atoms_by_element": {"HSE06": {"Hf": 0.0, "O": 0.53, "Si": 0.01, "Sn": 0.46}, "DD-PBE0": {"Hf": 0.0, "O": 0.51, "Si": 0.01, "Sn": 0.48}, "r²SCAN": {"Hf": 0.0, "O": 0.53, "Si": 0.01, "Sn": 0.45}, "PBEsol": {"Hf": 0.0, "O": 0.56, "Si": 0.02, "Sn": 0.42}}, "isotopes": {"¹¹⁹Sn": {"I": "1/2", "γ/2π_MHz/T": -15.966, "natural_abundance_percent": 8.59, "tests_on_radicals": {"with s-like spin": {"all_electron_a_in_HSE06_MHz": -4108, "VASP's_error_percent": {"HSE06": -2, "r²SCAN": -3, "PBEsol": 4}}, "with pure p spin": {"all_electron_a_in_HSE06_MHz": -1134, "VASP's_error_percent": {"HSE06": -9, "r²SCAN": -22, "PBEsol": 8}}, "VASP's_error_in_b_in_HSE06_percent": 0}}, "¹⁷⁷Hf": {"I": "7/2", "γ/2π_MHz/T": 1.728, "Q_barn": 3.37, "natural_abundance_percent": 18.6, "tests_on_radicals": {"with pure d spin": "none", "with s-like spin": {"all_electron_a_in_HSE06_MHz": 511, "VASP's_error_percent": {"HSE06": 10, "r²SCAN": 10, "PBEsol": 12}}, "VASP's_error_in_b_in_HSE06_percent": -7}}, "¹⁷O": {"I": "5/2", "γ/2π_MHz/T": -5.774, "Q_barn": -0.0256, "natural_abundance_percent": 0.038, "tests_on_radicals": {"with s-like spin": {"all_electron_a_in_HSE06_MHz": -275, "VASP's_error_percent": {"HSE06": 3, "r²SCAN": 15, "PBEsol": 6}}, "with pure p spin": {"all_electron_a_in_HSE06_MHz": -58.8, "VASP's_error_percent": {"HSE06": 5, "r²SCAN": 69, "PBEsol": 19}}, "VASP's_error_in_b_in_HSE06_percent": 2}}, "²⁹Si": {"I": "1/2", "γ/2π_MHz/T": -8.465, "natural_abundance_percent": 4.6832, "tests_on_radicals": {"with s-like spin": {"all_electron_a_in_HSE06_MHz": -416, "VASP's_error_percent": {"HSE06": 1, "r²SCAN": -5, "PBEsol": 2}}, "with pure p spin": {"all_electron_a_in_HSE06_MHz": -145, "VASP's_error_percent": {"HSE06": 3, "r²SCAN": -15, "PBEsol": 8}}, "VASP's_error_in_b_in_HSE06_percent": -1}}}, "about_the_shells": "No symmetry was imposed on the runs. The approximate point group has those of the crystal's operations that keep the nearby atoms within 0.07 Å (0.2 Å in a flexible network, if its bonds match), and the main spins and their couplings within 15%, in HSE06 or on a mesh if one was run. Spins and tensors are averaged over it, since the supercell and its k-point often have less symmetry than the defect. Where they split like nuclei by more than that, the group found is too low. A shell is the nuclei of one element that lie about as far from the defect's middle and whose principal values match within about 5% of the largest, by symmetry or by chance. Its values are their mean, and its place, neighbours and axis are those of one of them. Only the defect's own atoms, those with the most spin and the most strongly coupled are given, and none that lies nearly as close to the defect's image in the next cell. The values are for one frozen structure, whose spin can be gathered on fewer atoms than ESR finds. A real centre that hops or tunnels between like distortions shows their average, and one on another of the host's sites may differ.", "approximate_point_group": "C1", "shells": [{"nucleus": "¹¹⁹Sn", "count": 1, "role": "the defect's own and the one with the most spin in HSE06", "place_Å": "-0.97 1.06 -0.98", "neighbours": "4 O at 1.99 to 2.06 Å", "spin_on_each_atom": {"HSE06": 0.461, "DD-PBE0": 0.478, "r²SCAN": 0.454, "PBEsol": 0.42}, "spin_in_its_sphere_in_HSE06": {"s": 0.293, "p": 0.102, "d": 0.019, "f": 0.011}, "isotropic_a_MHz": {"HSE06": -14255, "DD-PBE0": -14479, "r²SCAN": -15009, "PBEsol": -13548}, "axial_b_MHz": {"HSE06": -223, "DD-PBE0": -245, "r²SCAN": -216, "PBEsol": -183}, "principal_values_in_HSE06_MHz": [-14702, -14055, -14008], "axis_of_b_in_HSE06": "-0.43 0.65 -0.62"}, {"nucleus": "¹⁷⁷Hf", "count": 1, "role": "the defect's own", "place_Å": "0.97 -1.06 0.98", "from_the_nearest_atom_with_the_most_spin_Å": 3.49, "neighbours": "4 O at 1.87 to 1.94 Å", "spin_on_each_atom": {"HSE06": 0.002, "DD-PBE0": 0.001, "r²SCAN": 0.002, "PBEsol": 0.002}, "spin_in_its_sphere_in_HSE06": {"d": 0.001}, "isotropic_a_MHz": {"HSE06": 7.1, "DD-PBE0": 5.87, "r²SCAN": 7.64, "PBEsol": 10.3}, "axial_b_MHz": {"HSE06": 0.23, "DD-PBE0": 0.19, "r²SCAN": 0.22, "PBEsol": 0.32}, "principal_values_in_HSE06_MHz": [7.55, 6.93, 6.82], "axis_of_b_in_HSE06": "-0.25 0.97 0.01"}, {"nucleus": "¹⁷O", "count": 1, "place_Å": "-2.16 1.82 0.46", "from_the_nearest_atom_with_the_most_spin_Å": 2.02, "neighbours": "1 Si at 1.58 Å and 1 Sn at 2.02 Å", "spin_on_each_atom": {"HSE06": 0.157, "DD-PBE0": 0.154, "r²SCAN": 0.159, "PBEsol": 0.161}, "spin_in_its_sphere_in_HSE06": {"s": 0.014, "p": 0.123}, "isotropic_a_MHz": {"HSE06": -123, "DD-PBE0": -129, "r²SCAN": -127, "PBEsol": -114}, "core's_part_of_a_in_HSE06_MHz": 19.3, "axial_b_MHz": {"HSE06": -25.0, "DD-PBE0": -25.0, "r²SCAN": -25.3, "PBEsol": -24.5}, "principal_values_in_HSE06_MHz": [-173, -97.9, -97.7], "axis_of_b_in_HSE06": "-0.49 0.02 0.87", "quadrupole_coupling_eQVzz/h_MHz": {"HSE06": 3.97, "DD-PBE0": 4.0, "r²SCAN": 3.8, "PBEsol": 3.81}, "η_in_HSE06": 0.82}, {"nucleus": "¹⁷O", "count": 1, "place_Å": "0.61 1.14 -2.30", "from_the_nearest_atom_with_the_most_spin_Å": 2.06, "neighbours": "1 Si at 1.59 Å and 1 Sn at 2.06 Å", "spin_on_each_atom": {"HSE06": 0.173, "DD-PBE0": 0.171, "r²SCAN": 0.173, "PBEsol": 0.175}, "spin_in_its_sphere_in_HSE06": {"s": 0.012, "p": 0.142}, "isotropic_a_MHz": {"HSE06": -96.5, "DD-PBE0": -103, "r²SCAN": -102, "PBEsol": -87.6}, "core's_part_of_a_in_HSE06_MHz": 23.2, "axial_b_MHz": {"HSE06": -28.9, "DD-PBE0": -29.2, "r²SCAN": -28.9, "PBEsol": -27.6}, "principal_values_in_HSE06_MHz": [-154, -67.8, -67.3], "axis_of_b_in_HSE06": "0.88 -0.22 -0.42", "quadrupole_coupling_eQVzz/h_MHz": {"HSE06": 4.07, "DD-PBE0": 4.09, "r²SCAN": 3.9, "PBEsol": 3.92}, "η_in_HSE06": 0.51}, {"nucleus": "¹⁷O", "count": 1, "place_Å": "-1.59 -0.82 -1.14", "from_the_nearest_atom_with_the_most_spin_Å": 1.99, "neighbours": "1 Si at 1.59 Å and 1 Sn at 1.99 Å", "spin_on_each_atom": {"HSE06": 0.06, "DD-PBE0": 0.057, "r²SCAN": 0.06, "PBEsol": 0.066}, "spin_in_its_sphere_in_HSE06": {"s": 0.006, "p": 0.044}, "isotropic_a_MHz": {"HSE06": -50.3, "DD-PBE0": -50.4, "r²SCAN": -51.8, "PBEsol": -51.3}, "core's_part_of_a_in_HSE06_MHz": 6.93, "axial_b_MHz": {"HSE06": -9.56, "DD-PBE0": -9.35, "r²SCAN": -9.61, "PBEsol": -9.77}, "principal_values_in_HSE06_MHz": [-69.4, -40.9, -40.6], "axis_of_b_in_HSE06": "0.05 0.96 -0.29", "quadrupole_coupling_eQVzz/h_MHz": {"HSE06": -4.17, "DD-PBE0": -4.22, "r²SCAN": -3.95, "PBEsol": -4.03}, "η_in_HSE06": 0.7}, {"nucleus": "¹⁷O", "count": 1, "place_Å": "-2.54 2.55 -3.26", "from_the_nearest_atom_with_the_most_spin_Å": 3.14, "neighbours": "2 Si at 1.61 to 1.62 Å", "spin_on_each_atom": {"HSE06": 0.063, "DD-PBE0": 0.066, "r²SCAN": 0.064, "PBEsol": 0.06}, "spin_in_its_sphere_in_HSE06": {"s": 0.004, "p": 0.017}, "isotropic_a_MHz": {"HSE06": -40.4, "DD-PBE0": -41.7, "r²SCAN": -45.3, "PBEsol": -39.7}, "core's_part_of_a_in_HSE06_MHz": 2.41, "axial_b_MHz": {"HSE06": -4.01, "DD-PBE0": -4.16, "r²SCAN": -4.5, "PBEsol": -3.79}, "principal_values_in_HSE06_MHz": [-48.5, -36.5, -36.4], "axis_of_b_in_HSE06": "0.53 -0.41 0.74", "quadrupole_coupling_eQVzz/h_MHz": {"HSE06": -5.7, "DD-PBE0": -5.8, "r²SCAN": -5.47, "PBEsol": -5.38}, "η_in_HSE06": 0.16}, {"nucleus": "¹⁷O", "count": 1, "place_Å": "0.35 0.61 0.43", "from_the_nearest_atom_with_the_most_spin_Å": 1.99, "neighbours": "1 Hf at 1.87 Å and 1 Sn at 1.99 Å", "spin_on_each_atom": {"HSE06": 0.011, "DD-PBE0": 0.009, "r²SCAN": 0.011, "PBEsol": 0.015}, "spin_in_its_sphere_in_HSE06": {"s": 0.001, "p": 0.008}, "isotropic_a_MHz": {"HSE06": -12.6, "DD-PBE0": -11.0, "r²SCAN": -12.0, "PBEsol": -15.8}, "core's_part_of_a_in_HSE06_MHz": 1.11, "axial_b_MHz": {"HSE06": -2.15, "DD-PBE0": -1.92, "r²SCAN": -2.14, "PBEsol": -2.53}, "principal_values_in_HSE06_MHz": [-16.9, -10.5, -10.3], "axis_of_b_in_HSE06": "0.56 -0.47 0.68", "quadrupole_coupling_eQVzz/h_MHz": {"HSE06": -2.96, "DD-PBE0": -3.0, "r²SCAN": -2.76, "PBEsol": -2.85}, "η_in_HSE06": 0.07}, {"nucleus": "²⁹Si", "count": 1, "place_Å": "0.98 2.64 -2.68", "from_the_nearest_atom_with_the_most_spin_Å": 3.03, "neighbours": "4 O at 1.59 to 1.64 Å", "spin_on_each_atom": {"HSE06": 0.002, "DD-PBE0": 0.001, "r²SCAN": 0.002, "PBEsol": 0.005}, "spin_in_its_sphere_in_HSE06": {"s": -0.001, "p": -0.002}, "isotropic_a_MHz": {"HSE06": 7.61, "DD-PBE0": 9.51, "r²SCAN": 6.96, "PBEsol": 4.93}, "axial_b_MHz": {"HSE06": -0.51, "DD-PBE0": -0.47, "r²SCAN": -0.51, "PBEsol": -0.55}, "principal_values_in_HSE06_MHz": [8.42, 7.82, 6.6], "axis_of_b_in_HSE06": "-0.24 0.97 0.01"}], "agreement_between_methods": {"about": "Each is against HSE06. The overlap is 1 − Σ|s − s′|/Σ(|s| + |s′|) over all atoms, and is 1 where their spins are the same. The counts and the mean are over the shells above that have a principal value of 5 MHz or more in HSE06, and the mean is of the changes' sizes, in the principal value whose axis lies nearest to that of HSE06's largest.", "DD-PBE0": {"overlap_of_the_atoms'_spins": 0.98, "shells_with_the_same_sign_of_a": "8 of 8", "same_strongest_shell": true, "mean_change_in_the_largest_principal_value_percent": 8}, "r²SCAN": {"overlap_of_the_atoms'_spins": 0.99, "shells_with_the_same_sign_of_a": "8 of 8", "same_strongest_shell": true, "mean_change_in_the_largest_principal_value_percent": 6}, "PBEsol": {"overlap_of_the_atoms'_spins": 0.96, "shells_with_the_same_sign_of_a": "8 of 8", "same_strongest_shell": true, "mean_change_in_the_largest_principal_value_percent": 15}}, "host_crystal": {"space_group": "P3_221", "primitive_cell_Å": ["4.9192 0.0000 0.0000", "-2.4596 4.2602 0.0000", "0.0000 0.0000 5.4160"], "supercell_matrix": [[-2, 1, 0], [-2, -3, 0], [2, 1, 2]], "nearest_image_Å": 13}, "run_times": ["a rough start in PBEsol or PBEsol+U, an HSE06 relaxation, and the couplings in HSE06 and then in the three other methods, in VASP (144 atoms): 5,606 s on 16 vCPUs (AMD EPYC)."]}